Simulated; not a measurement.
{"formula": "NiIn", "space_group": "P6/mmm", "property": "surface energy and work function", "of": {"face": "(0 0 0 1)", "termination": "half a plane of In, with Ni3In at 2.16 Å beneath it as cut"}, "method": {"name": "r²SCAN on a slab", "program": "dft", "known_error": "In our r²SCAN tests, work functions were 0.2 eV too low on average and up to 0.7 (37 faces of 16 crystals), and five elements' mean surface energies within 21% of measurement; compounds' are untested."}, "notes": ["The slab has no spin, so any moment that Ni would take up at the face is left out.", "The surface stress is rough: in our test on one face of a metal, it went from 0.8 to 1.9 N/m with the mesh and the thickness.", "The cut leaves half of one plane on each side, and a face that ends in a whole plane can have very different values.", "The cut breaks 25.4 Ni–In (2.64 Å) and 12.7 In–In (3.02 Å) bonds per nm², for the two new faces together.", "The slab is bare and stoichiometric. A learned potential (PET-OMat) chose its cut and starting positions, from which r²SCAN relaxed it. A reconstruction may have been missed, and no other thickness was tried."], "caution": "The crystal's structure or ground state is in some doubt; see the notes after the results.", "structure": {"cell": {"a": 5.222, "c": 4.323}, "sites": [["Ni", "3f", 0.5, 0, 0], ["In", "1a", 0, 0, 0], ["In", "2d", "1/3", "2/3", 0.5]], "relaxed_in": "r²SCAN", "starting_structure": "a calculated one from the Materials Project", "slab": {"atoms": 24, "thickness_A": 17.3, "surface_cell": {"a": 5.22, "b": 5.22, "gamma": 120.0}}}, "values": {"surface_energy_J_per_m2": 1.39, "work_function_eV": 4.22, "tensile_surface_stress_averaged_over_directions_N_per_m": 1.5, "outer_atoms_move_out_from_slab_middle_A": {"In": -0.12}}, "ground_state": {"method": "r²SCAN", "program": "dft", "energy_above_hull_meV_per_atom": 0, "magnetic_order": "none"}, "notes_on_the_results": {"notes": ["Another cut of this face gives 1.24 J/m², as the mean of its two sides.", "The remaining notes are on the crystal's structure and ground state.", "Learned potentials relaxed some other structures of this formula and put them higher, and DFT didn't calculate them, so one may still be lower."]}, "run_times": {"this_property": ["The learned potential PET-OMat, screening and relaxations of candidate slabs, 3 runs (at most 112 atoms): from 28 s (1 face) to 2.2 min (12 faces) on 16 vCPUs (Intel Xeon), summing to 3.3 min.", "r²SCAN relaxation in a fixed cell, 6 runs (cell with vacuum): from 53 s (24 atoms, 49 k-points, 4 steps) to 13 min (60 atoms, 21 k-points, 4 steps) on 16 vCPUs, summing to 30 min.", "r²SCAN single point, 8 runs: from 33 s (24 atoms, 121 k-points, cell with vacuum) to 3.0 min (60 atoms, 55 k-points, cell with vacuum) on 16 vCPUs, summing to 11 min.", "r²SCAN single point, 3 runs (6 atoms): from 19 s (1,815 k-points) to 1.8 min (2,541 k-points) on 4 vCPUs (Intel Xeon), summing to 3.5 min.", "Together these used 12 vCPU-hours.", "These runs were for 6 cuts of its faces together."]}}